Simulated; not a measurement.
{"formula": "Eu5Si3H", "space_group": "I422", "property": "electric field gradients and quadrupole couplings", "method": {"name": "r²SCAN", "program": "dft", "known_error": "In our tests on 74 crystals, none a known magnet or with a U, 83 quadrupole couplings lay typically 10% from the measured ones, but small ones can be far off, and in four salts with nearly degenerate d orbitals Fe's Mössbauer splittings were mostly 1.6 to 3 times too large."}, "notes": ["The gradients are for atoms at rest. Vzz is the tensor's principal value of largest size. A coupling is the size of eQVzz/h, for the isotope's tabulated quadrupole moment Q (Stone, IAEA, INDC(NDS)-0833, 2021). A site's number counts its element's sites in the structure's order.", "Spin–orbit coupling is left out, which can move the gradients at and beside Eu. In our tests it moved some heavy elements' by next to nothing, and Bi's in Bi₂Se₃ by over half.", "We haven't compared a gradient at Eu with measurement, so the known error doesn't cover it.", "The gradients are those of the magnetic state, whose order, uneven filling of the orbitals or slight distortion can give a site a gradient or an asymmetry that the structure's symmetry forbids. Where it makes a site's atoms differ, the largest is given. An NQR line leaves out the hyperfine field of that order, which would split it.", "Our tests had no ²H.", "The remaining notes are on the crystal's structure and ground state.", "r²SCAN can make the volume of a compound of divalent Eu 5% too small.", "r²SCAN puts europium's filled 4f states too high, which often closes a gap.", "r²SCAN can choose the wrong magnetic order in a metal."], "caution": "The crystal's structure or ground state is in some doubt; see the notes after the results.", "values": {"sites": {"Eu1": {"Vzz_1e21_V_per_m2": 12.1, "asymmetry": 0.0, "Vzz_axis": "along c (towards a neighbouring Si)", "isotope": "151Eu", "quadrupole_coupling_size_MHz": 264, "highest_NQR_line_MHz": 79.2}, "Eu2": {"Vzz_1e21_V_per_m2": 7.19, "asymmetry": 0.41, "Vzz_axis": "at 70° to the line to its nearest atom, an H", "isotope": "151Eu", "quadrupole_coupling_size_MHz": 157, "highest_NQR_line_MHz": 45.6}, "Si1": {"Vzz_1e21_V_per_m2": 1.57, "asymmetry": 0.0}, "Si2": {"Vzz_1e21_V_per_m2": 2.58, "asymmetry": 0.0}, "Si3": {"Vzz_1e21_V_per_m2": 2.52, "asymmetry": 0.39}, "H": {"Vzz_1e21_V_per_m2": 0.06, "asymmetry": 0.14, "isotope": "2H", "quadrupole_coupling_size_MHz": 0.0039, "highest_NQR_line_MHz": 0.0031}}}, "structure": {"cell": {"a": 7.859, "c": 14.661}, "sites": [["Eu", "4e", 0, 0, 0.2431], ["Eu", "16k", 0.1704, 0.3271, 0.3992], ["Si", "2a", 0, 0, 0], ["Si", "2b", 0, 0, 0.5], ["Si", "8j", 0.1088, 0.6088, 0.25], ["H", "4c", 0, 0.5, 0]], "relaxed_in": "r²SCAN", "starting_structure": "a calculated one from the Materials Project"}, "ground_state": {"method": "r²SCAN", "program": "dft", "energy_above_hull_meV_per_atom": 1, "magnetic_order": "antiferromagnetic", "kind_of_order_is_decided_in_this_method": false}, "notes_on_the_results": {"notes": ["At Si1, Si2, Si3 and H, a coarser mesh of k-points may change the gradient by up to a quarter, or by 0.04 × 10²¹ V/m² where it is small.", "The remaining notes are on the crystal's structure and ground state.", "The crystal's relaxation began in space group I4/mcm with 18 atoms in the primitive cell, and didn't keep that symmetry.", "The magnetic order is undecided, since the lowest states are too close to rank with confidence."]}, "run_times": {"this_property": ["r²SCAN single point with electric field gradients, 2 runs (36 atoms, spin-polarised): 2.5 min (64 k-points) and 2.6 min (128 k-points) on 16 vCPUs (AMD EPYC)."]}}